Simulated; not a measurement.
{"formula": "ZnGa2GeN4", "space_group": "I-42m", "property": "lattice thermal conductivity", "of": {"temperature_K": 300}, "method": {"name": "the phonons' Boltzmann equation with three-phonon, four-phonon and isotope scattering, and wave-like tunnelling between branches, on forces from r²SCAN", "program": "The DFT code, phono3py 4.13 and FourPhonon 1.3, with our own scripts for the force constants", "known_error": "In our test of r²SCAN near 300 K on 44 crystals that are bonded in three dimensions, it lay typically 13% above single crystals' measured values and 50% above polycrystals', and one in ten was off by a factor of 2."}, "notes": ["The crystal is taken as perfectly ordered, and any mixing of its elements on one kind of site, as in a solid solution, would usually lower the conductivity, and greatly if their masses differ widely.", "The conductivity is a mean over directions, for the perfect lattice as it is at 0 K, whether or not that survives to this temperature.", "The force constants were fitted to the forces in 140 randomly displaced supercells, with Born charges found by perturbation theory with r²SCAN.", "The strongest bonds set the cubic forces' share, which says little of a loosely held atom.", "The carriers' medians are weighted by the heat that each mode carries, and that of the free path needn't be the product of the other two. These medians follow whichever modes still carry the heat, so more scattering can raise them.", "Branches are counted from the lowest at each wavevector.", "The phonons' mesh has 1,210 wavevectors, and a listed mode's share of the heat is that of all its equivalent wavevectors together. The modes nearest Γ also stand for the longer waves that the mesh misses, so their shares, and those of the lowest frequencies, depend on the mesh.", "The grains' walls are taken to scatter every phonon.", "Wavevectors q are in the reciprocal axes of the conventional cell.", "The remaining notes are on the crystal's structure and ground state.", "The gap in r²SCAN is typically 20 to 30% too narrow, by our tests."], "structure": {"cell": {"a": 4.524, "c": 8.867}, "sites": [["Zn", "2a", 0, 0, 0], ["Ga", "4d", 0, 0.5, 0.25], ["Ge", "2b", 0, 0, 0.5], ["N", "8i", 0.234, 0.234, 0.3748]], "relaxed_in": "r²SCAN", "starting_structure": "a calculated one from the Alexandria database"}, "values": {"conductivity_W_per_m_K": 86, "conductivity_by_axis_W_per_m_K": {"a": 85, "b": 85, "c": 89}, "isotopically_pure_conductivity_W_per_m_K": 95, "conductivity_in_100_nm_grains_W_per_m_K": 27, "lattice_thermal_diffusivity_mm2_per_s": 33, "isochoric_heat_capacity_MJ_per_m3_K": 2.57, "heat_carriers": {"median_free_path_nm": 330, "median_speed_km_per_s": 4.3, "median_lifetime_ps": 70, "percent_of_heat_capacity_that_carries_half_the_heat": 1.1}, "frequency_below_which_heat_is_carried_cm-1": {"50%": 87, "90%": 207}, "percent_of_heat_by_frequency_cm-1": {"0 to 50": 20, "50 to 75": 18, "75 to 100": 22, "100 to 125": 14, "125 to 150": 7, "150 to 175": 3, "175 to 200": 4, "200 to 225": 5, "225 to 250": 3, "over 250": 3}, "percent_of_heat_by_branch": {"1": 33, "2": 25, "3": 25, "4": 1, "5": 2, "6": 1, "7 to 24": 13}, "modes_that_carry_the_most_heat": [{"branch": 3, "at": "q = (1/11, 0, 1/5)", "equivalent_wavevectors": 8, "frequency_cm-1": 77, "speed_km_per_s": 7.4, "lifetime_ps": 140, "percent_of_heat": 4.5}, {"branch": 3, "at": "q = (1/11, 0, 0)", "equivalent_wavevectors": 4, "frequency_cm-1": 45, "speed_km_per_s": 6.7, "lifetime_ps": 320, "percent_of_heat": 4.3}, {"branch": 1, "at": "q = (1/11, 0, 0)", "equivalent_wavevectors": 4, "frequency_cm-1": 31, "speed_km_per_s": 4.6, "lifetime_ps": 470, "percent_of_heat": 3.0}, {"branch": 2, "at": "q = (1/11, 0, 0)", "equivalent_wavevectors": 4, "frequency_cm-1": 34, "speed_km_per_s": 4.9, "lifetime_ps": 400, "percent_of_heat": 2.9}, {"branch": 3, "at": "q = (0, 0, 1/5)", "equivalent_wavevectors": 2, "frequency_cm-1": 51, "speed_km_per_s": 6.7, "lifetime_ps": 330, "percent_of_heat": 2.6}, {"branch": 3, "at": "q = (1/11, 1/11, 0)", "equivalent_wavevectors": 4, "frequency_cm-1": 71, "speed_km_per_s": 7.3, "lifetime_ps": 180, "percent_of_heat": 2.6}, {"branch": 1, "at": "q = (1/11, 0, 1/5)", "equivalent_wavevectors": 8, "frequency_cm-1": 32, "speed_km_per_s": 3.2, "lifetime_ps": 310, "percent_of_heat": 1.8}, {"branch": 1, "at": "q = (0, 0, 1/5)", "equivalent_wavevectors": 2, "frequency_cm-1": 37, "speed_km_per_s": 4.8, "lifetime_ps": 430, "percent_of_heat": 1.8}], "heat_capacity_weighted_anharmonic_linewidth_percent_of_frequency": 0.39, "cubic_forces_at_classical_thermal_displacements_percent_of_harmonic": 14, "four_phonon_percent_of_heat_carrying_phonons_scattering": 3, "tunnelling_percent_of_conductivity": 0}, "ground_state": {"method": "r²SCAN", "program": "dft", "energy_above_hull_meV_per_atom": 6, "magnetic_order": "none"}, "notes_on_the_results": {"notes": ["The conductivity would be 3% higher without four-phonon scattering, and 1% lower in the relaxation-time approximation.", "Our own correction for the longest sound waves, which phono3py's mesh samples poorly, gives 13% of the conductivity.", "A separate calculation of its harmonic spectrum, by frozen waves, found no imaginary mode at its own wavevectors."]}, "run_times": {"this_property": ["Drawing of randomly displaced supercells: 1 s on 4 vCPUs (AMD EPYC).", "r²SCAN single point, 142 runs: from 5 s (24 atoms, 12 k-points) to 18 s (40 atoms, 12 k-points) on 4 vCPUs (AMD EPYC), summing to 24 min.", "r²SCAN single point, 2 runs (40 atoms, 16 k-points): 8 to 10 s each on 16 vCPUs (AMD EPYC).", "r²SCAN DFPT permittivity and Born charges with their ground state (8 atoms, 147 k-points, 147-point k-mesh for the density and further k-points of its own for the field's response): 20 s on 4 vCPUs (AMD EPYC).", "phono3py and FourPhonon, phonon Boltzmann transport with three-phonon scattering and randomly sampled four-phonon processes, after a fit of force constants to given forces (8 atoms, 1,210 three-phonon q-points): 3.0 min on 16 vCPUs (AMD EPYC).", "Together these used 2.5 vCPU-hours."]}}